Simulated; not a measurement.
{"formula": "Na4NiF6", "space_group": "R-3c", "property": "magnetic ground state among collinear orders", "method": {"name": "r²SCAN+U (U = 2.4 eV on Ni)", "program": "dft", "known_error": "On oxides and halides with a U in our tests, it told rightly whether a magnet has a net moment or is an antiferromagnet in 158 of 184, missed measured ordered moments by 0.3 μB on average, and gave an order to 10 of 11 that really have none. Its competing phases and elements may have used any of our builds. Put on one zero, their energies agreed within 0.13 meV per atom in nine of ten, but about one magnetic run in fifty ended in another state."}, "notes": ["The moments are spins alone, and a site's is that within a sphere whose radius is about 0.4 of its atom's shortest bond.", "In our tests on five chlorides and bromides, the gap in r²SCAN with a U was up to 1.5 eV too narrow. We have tested no fluoride, whose gap may be several eV too narrow."], "caution": "Some of these results are doubtful; see the notes after them.", "structure": {"cell": {"a": 9.131, "c": 11.009}, "sites": [["Na", "6a", 0, 0, 0.25], ["Na", "18e", 0.3607, 0, 0.25], ["Ni", "6b", 0, 0, 0], ["F", "36f", 0.0326, 0.1912, 0.3943]], "relaxed_in": "r²SCAN+U (U = 2.4 eV on Ni)", "starting_structure": "a calculated one from the Alexandria database"}, "values": {"magnetic_order": "ferromagnetic", "kind_of_order_is_decided_in_this_method": false, "net_moment_μB_per_formula_unit": 2.0, "magnetisation_T": 0.18, "site_moments_μB": {"Ni": 1.73, "F": 0.04}, "list_of_orders": [{"order": "spins opposed in half of the Ni–Ni pairs at 5.50 Å, half at 5.58 Å and all at 6.42 Å", "energy_meV_per_magnetic_atom": -0.2}, {"order": "spins opposed in all of the Ni–Ni pairs at 5.50 Å, 1/3 at 5.58 Å and 2/3 at 6.42 Å", "energy_meV_per_magnetic_atom": -0.2}, {"order": "spins opposed in half of the Ni–Ni pairs at 5.50 Å, half at 5.58 Å and 1/3 at 6.42 Å", "energy_meV_per_magnetic_atom": -0.1}, {"order": "spins opposed in all of the Ni–Ni pairs at 5.50 Å, all at 5.58 Å and none at 6.42 Å", "energy_meV_per_magnetic_atom": -0.1}, {"order": "parallel spins", "energy_meV_per_magnetic_atom": 0}]}, "ground_state": {"method": "r²SCAN+U", "program": "dft", "energy_above_hull_meV_per_atom": 36}, "notes_on_the_results": {"notes": ["By their coarse meshes of k-points, the list's energies can be several meV off.", "The lowest orders that were compared lie within 1 meV per magnetic atom of each other, so in this method the crystal would order only below about 10 K, if at all, unless other pairs of spins couple more strongly.", "The magnetic order is undecided, since the lowest states are too close to rank with confidence. One of them has opposed spins and no net moment, and the values are for another.", "No state is clearly lower than this one, of those found from seven collinear starts. The list's distances and energies, per Ni, are from rougher runs with fewer k-points, on the structure relaxed from parallel spins. With the two compared states relaxed and with the full k-points, the lowest of them lies 0.1 meV per Ni below this state, which is too little to count. The gap depends on the order: in r²SCAN+U and on the same k-points, another state, with opposed spins and no net moment, has a gap that is 0.09 eV wider. The list leaves out further states, from −0.1 up."]}}